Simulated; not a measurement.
{"formula": "Sr2MnNbO6", "space_group": "I4/m", "property": "Bader charges", "method": {"name": "r²SCAN+U (U = 1.7 eV on Mn), with Bader's analysis of the density", "program": "our DFT code", "known_error": "In our tests on over 100 crystals, our DFT code's and VASP's mean charges of an element differed by 0.01 e in the median, and by about 0.3 e at most, in perchlorates, where our DFT code's match a calculation with all the electrons."}, "notes": ["Sites are numbered by element in the order of the structure's list, and are given only where an element's atoms differ by 0.05 e or more.", "A Bader charge is not an oxidation state: in a salt it's usually smaller, and in an alloy it also counts how the atoms share the space.", "Our own script averages the atoms' charges, and gives any maximum of the density on a bond between two like atoms of a non-metal or metalloid to those atoms.", "The remaining notes are on the crystal's structure and ground state.", "In our tests on oxides, the gap in r²SCAN with a U missed measured ones by 0.5 eV on average, and was about as often too wide as too narrow.", "r²SCAN+U can choose the wrong magnetic order, or give one to a crystal that really has none."], "caution": "The crystal's structure or ground state is in some doubt; see the notes after the results.", "structure": {"cell": {"a": 5.46, "c": 8.385}, "sites": [["Sr", "4d", 0, 0.5, 0.25], ["Mn", "2a", 0, 0, 0], ["Nb", "2b", 0, 0, 0.5], ["O", "4e", 0, 0, 0.2651], ["O", "8h", 0.2053, 0.2864, 0]], "relaxed_in": "r²SCAN+U (U = 1.7 eV on Mn)", "starting_structure": "a calculated one from the Open Quantum Materials Database"}, "values": {"mean_charges_e": {"Sr": 1.63, "Mn": 1.86, "Nb": 2.83, "O": -1.33}, "charges_of_unlike_sites_e": {"O1": -1.37, "O2": -1.31}, "mean_basin_volumes_Å3": {"Sr": 15.8, "Mn": 7.7, "Nb": 8.7, "O": 12.8}}, "ground_state": {"method": "r²SCAN+U", "program": "our DFT code", "energy_above_hull_meV_per_atom": 0, "magnetic_order": "antiferromagnetic"}, "notes_on_the_results": {"notes": ["The remaining notes are on the crystal's structure and ground state.", "The crystal's relaxation began in space group P-1 with 10 atoms in the primitive cell, and ended within 0.03 Å of the higher symmetry of space group I4/m.", "In rougher runs, whose k-points may differ, another magnetic order lies only 1.2 meV per Mn above the one that is given, and has a gap in r²SCAN+U that is about 0.7 eV wider."]}, "run_times": {"this_property": ["Our DFT code, r²SCAN+U single point with Bader charges (20 atoms, 196 k-points, spin-polarised): 1.7 min on 16 vCPUs (Intel Xeon)."]}}